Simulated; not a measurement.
{"material": "amorphous SiO₂/largely crystalline HfO₂ with an oxide layer of 75% Cs and 25% Pb", "family": "dipole layers between amorphous silica and largely crystalline hafnia", "design": {"dopant": "Cs", "codopant": "Pb", "share": 25}, "added_cations_1e14_per_cm2": {"Cs": 5.44, "Pb": 1.81}, "method": "Learned potentials made this structure. NEP89 quenched the two films, and PET-MAD relaxed them, and then, with every mass set to 25 u, melted the middle of the stack at 5000 K, held it at 3200 K for 4.5 ps, cooled it to 1400 K in 9 ps and then to 100 K, and relaxed it. r²SCAN at 500 eV (PAW, Γ point, dipole correction) then relaxed it for up to 12 steps, towards 0.12 eV/Å. Atoms tagged 0 stayed where the potentials put them, and those tagged 2 moved as one body. The undoped stacks' and crystalline oxides' values were calculated beforehand in the DFT code, with the same PAW files. A threshold shift is the vacuum step of a blank, which is the same stack with a layer of HfO₂, less this stack's.", "check_against_measurements": "This method missed its check: for six elements, differences between mean shifts were 0.32 V off, where 0.25 was allowed and predicting no change gives 0.44. That supports a large change's direction, and not its size. The other quantities are unchecked. No measured shift was compared for Cs. No measured shift was compared for Pb.", "limits": "There is no silicon channel, gate metal or fixed charge, and the layer was put at the interface by hand. The potentials have no explicit long-range electrostatics. PET-MAD's energies favour large dipoles more than r²SCAN's do, so it probably exaggerates differences between layers. The slab's free faces can set its gap. The melt's height is fixed by an assumed volume for each oxide, which the added thickness mostly repeats.", "note": "This is one small glass. Its step scatters from glass to glass by 0.6 to 1.2 V, depending on the layer, so only the mean of many is a prediction. A state's shares are as the DFT code divides it among the atoms, and another division would give other shares.", "zero_of_the_shifts": "The blank only adds HfO₂ to HfO₂, which should shift nothing, yet its vacuum step lies 0.26 ± 0.05 V from that of the stack with no layer, for an unknown cause. So the zero of these shifts is unsure by about that much, and those from the blank were mostly more negative than the measured ones.", "threshold_shift_of_all_cells_V": {"mean": -2.036, "standard_error": 0.105, "cells": 127, "mean_from_the_stack_with_no_layer": -1.767}, "r2SCAN": {"vacuum_step_hafnia_less_silica_eV": 1.263, "slab_gap_eV": 2.411, "highest_filled_state_shares": {"Si": 0.0, "O": 0.74, "Hf": 0.04, "Cs": 0.01, "Pb": 0.21}, "lowest_empty_state_shares": {"Si": 0.25, "O": 0.71, "Hf": 0.01, "Cs": 0.03, "Pb": 0.0}, "threshold_shift_V": -3.346, "largest_force_left_eV_per_angstrom": 0.116, "dopants": {"Cs": {"effective_coordination_number": 5.06, "oxygen_bond_angstrom": 3.016, "share_of_its_oxygens_on_Si": 0.46, "share_of_its_oxygens_on_Hf": 0.58}, "Pb": {"effective_coordination_number": 4.81, "oxygen_bond_angstrom": 2.45, "share_of_its_oxygens_on_Si": 0.0, "share_of_its_oxygens_on_Hf": 1.0}}, "Si_O_Si_bridges": 46, "oxygens_on_one_Si": 4, "O_O_bonds": 0}, "structure_from_the_learned_potentials": {"cell_angstrom": [10.5, 10.5, 30.0], "elements": "Si Si Si O O Si O Si O O O O O Si O Si O Si O O O Si O O Si O O O O O Si Si Si O Si Si O Si O O O O Si O Si O O O O O Si Si O O O Si Si O O O Si O O Si O O O O O O O O Hf O O O Hf O O O O O O O O O O O Hf Hf O O O O Hf O Hf Hf Hf Hf Hf O O O O Hf O Hf O Hf Hf O O O O Hf O O Hf O Hf Hf Hf O O Hf Hf O Hf Hf O O O O Hf O O O O O O O O O Cs Pb O Pb Cs Cs Cs O Cs O O Cs O", "tags": "1000001001111010101000100000111111001100000110100011111111101111011010001222122122122221111112211121212112121222112111222112211122122121112212211111111111111", "positions_angstrom": [[4.185, 6.299, 11.944], [4.351, 6.326, 8.746], [2.448, 8.462, 7.897], [2.838, 4.144, 6.057], [7.627, 9.33, 5.199], [5.653, 1.527, 7.646], [5.081, 0.842, 8.994], [7.677, 0.293, 5.894], [6.146, 0.677, 6.327], [0.663, 4.18, 12.468], [8.065, 7.916, 12.431], [4.038, 6.262, 10.327], [3.213, 5.005, 12.447], [7.079, 5.138, 5.999], [6.997, 9.546, 14.108], [1.261, 4.443, 6.307], [2.139, 3.784, 10.306], [0.442, 7.311, 6.248], [4.322, 9.597, 10.806], [1.574, 8.473, 6.514], [0.241, 3.421, 5.506], [9.214, 2.897, 5.822], [9.041, 5.567, 12.01], [8.537, 1.519, 5.163], [8.112, 7.9, 5.829], [5.745, 7.101, 8.588], [7.882, 7.853, 7.45], [10.353, 6.924, 7.698], [10.039, 4.028, 10.066], [0.309, 1.103, 11.545], [0.312, 7.336, 9.237], [9.211, 1.28, 11.285], [8.613, 6.96, 11.225], [1.092, 6.084, 9.904], [7.291, 6.694, 8.439], [4.309, 4.074, 6.735], [4.565, 9.888, 13.483], [8.337, 9.466, 13.186], [3.362, 9.729, 8.245], [4.557, 2.524, 7.048], [8.149, 4.062, 5.438], [8.451, 0.153, 7.311], [8.473, 1.536, 8.18], [9.798, 7.768, 10.444], [3.835, 0.025, 9.557], [7.405, 5.312, 7.591], [1.379, 8.526, 9.128], [3.285, 7.091, 7.811], [7.002, 2.208, 8.25], [9.685, 7.836, 5.395], [3.701, 9.294, 12.282], [9.73, 4.128, 11.646], [7.735, 6.486, 9.972], [5.617, 6.299, 12.6], [8.887, 2.774, 11.978], [5.474, 9.483, 14.82], [1.912, 0.994, 11.589], [8.97, 1.248, 9.7], [8.296, 0.173, 12.033], [4.376, 4.826, 8.17], [2.201, 3.856, 11.929], [3.395, 7.7, 12.392], [2.509, 2.317, 12.397], [0.969, 4.534, 9.482], [0.984, 4.418, 7.926], [2.615, 0.938, 10.133], [2.281, 10.123, 12.384], [9.368, 2.627, 7.42], [9.705, 9.454, 13.924], [7.318, 6.586, 5.265], [1.026, 5.926, 5.669], [5.529, 4.662, 5.81], [3.407, 9.835, 20.727], [3.889, 6.363, 23.015], [6.376, 1.116, 24.774], [3.889, 9.862, 23.016], [6.756, 2.888, 20.613], [6.419, 6.363, 22.817], [1.172, 6.359, 22.838], [7.334, 4.859, 20.765], [6.376, 4.614, 24.771], [3.577, 1.109, 24.835], [0.575, 3.262, 17.587], [8.816, 8.11, 24.837], [1.131, 4.609, 24.794], [6.376, 8.119, 24.767], [9.146, 2.856, 23.022], [4.808, 2.736, 16.402], [6.409, 9.889, 20.385], [1.404, 1.675, 18.609], [10.14, 5.044, 21.131], [1.016, 3.048, 20.116], [8.553, 3.069, 19.314], [6.418, 9.87, 22.813], [2.428, 6.36, 24.417], [2.209, 0.883, 20.443], [1.374, 6.505, 20.72], [8.266, 1.211, 18.393], [10.264, 1.108, 23.317], [6.71, 6.778, 14.456], [7.669, 9.861, 24.402], [7.912, 7.344, 15.991], [1.173, 9.861, 22.836], [4.962, 3.852, 20.968], [7.421, 9.757, 18.419], [2.428, 2.858, 24.417], [2.421, 8.159, 20.273], [10.261, 4.607, 23.32], [7.306, 7.979, 20.258], [7.669, 6.36, 24.404], [2.428, 9.86, 24.418], [9.146, 9.858, 23.02], [6.136, 2.046, 18.788], [5.196, 7.9, 15.074], [6.421, 2.859, 22.814], [3.037, 3.023, 20.813], [7.668, 0.95, 20.594], [0.942, 5.881, 18.887], [7.669, 2.857, 24.403], [3.576, 8.11, 24.834], [5.007, 4.612, 23.298], [8.522, 6.466, 20.823], [10.256, 4.235, 19.196], [1.173, 2.854, 22.835], [3.892, 2.861, 23.018], [7.455, 7.681, 17.974], [4.489, 1.213, 17.617], [4.979, 8.489, 21.252], [5.006, 8.114, 23.296], [5.009, 1.112, 23.297], [4.683, 10.082, 19.164], [1.132, 8.111, 24.794], [8.815, 4.607, 24.835], [8.041, 2.098, 16.646], [10.262, 8.11, 23.319], [10.18, 0.659, 18.375], [4.955, 0.976, 21.266], [3.392, 2.637, 18.883], [1.133, 1.112, 24.794], [8.819, 1.106, 24.836], [2.56, 0.667, 17.308], [9.146, 6.36, 23.025], [3.575, 4.612, 24.832], [10.181, 7.739, 21.193], [0.612, 8.564, 17.86], [5.128, 6.303, 20.212], [6.715, 4.973, 14.904], [6.582, 3.811, 17.181], [9.546, 4.692, 15.664], [3.227, 5.12, 17.172], [0.412, 1.199, 15.19], [5.248, 10.469, 16.021], [0.856, 7.333, 13.603], [2.65, 4.964, 20.955], [8.766, 6.306, 18.788], [5.948, 2.375, 13.8], [5.768, 6.841, 18.058]]}, "structure_after_r2SCAN": {"cell_angstrom": [10.5, 10.5, 30.0], "elements": "Si Si Si O O Si O Si O O O O O Si O Si O Si O O O Si O O Si O O O O O Si Si Si O Si Si O Si O O O O Si O Si O O O O O Si Si O O O Si Si O O O Si O O Si O O O O O O O O Hf O O O Hf O O O O O O O O O O O Hf Hf O O O O Hf O Hf Hf Hf Hf Hf O O O O Hf O Hf O Hf Hf O O O O Hf O O Hf O Hf Hf Hf O O Hf Hf O Hf Hf O O O O Hf O O O O O O O O O Cs Pb O Pb Cs Cs Cs O Cs O O Cs O", "tags": "1000001001111010101000100000111111001100000110100011111111101111011010001222122122122221111112211121212112121222112111222112211122122121112212211111111111111", "positions_angstrom": [[4.166, 6.228, 11.9], [4.351, 6.326, 8.746], [2.448, 8.462, 7.897], [2.838, 4.144, 6.057], [7.627, 9.33, 5.199], [5.653, 1.527, 7.646], [5.105, 0.81, 8.98], [7.677, 0.293, 5.894], [6.146, 0.677, 6.327], [0.667, 4.12, 12.448], [8.018, 7.828, 12.36], [3.958, 6.224, 10.286], [3.215, 4.94, 12.44], [7.079, 5.138, 5.999], [7.082, 9.494, 14.022], [1.261, 4.443, 6.307], [2.145, 3.745, 10.292], [0.442, 7.311, 6.248], [4.323, 9.49, 10.746], [1.574, 8.473, 6.514], [0.241, 3.421, 5.506], [9.214, 2.897, 5.822], [9.04, 5.5, 11.987], [8.537, 1.519, 5.163], [8.112, 7.9, 5.829], [5.745, 7.101, 8.588], [7.882, 7.853, 7.45], [10.353, 6.924, 7.698], [10.043, 3.997, 10.046], [0.341, 1.045, 11.478], [0.322, 7.316, 9.248], [9.242, 1.214, 11.264], [8.627, 6.89, 11.2], [1.098, 6.061, 9.896], [7.291, 6.694, 8.439], [4.309, 4.074, 6.735], [4.64, 9.753, 13.377], [8.387, 9.357, 13.098], [3.362, 9.729, 8.245], [4.557, 2.524, 7.048], [8.149, 4.062, 5.438], [8.451, 0.153, 7.311], [8.473, 1.536, 8.18], [9.788, 7.735, 10.422], [3.862, -0.011, 9.561], [7.405, 5.312, 7.591], [1.382, 8.51, 9.124], [3.285, 7.091, 7.811], [7.002, 2.208, 8.25], [9.685, 7.836, 5.395], [3.704, 9.188, 12.234], [9.735, 4.066, 11.633], [7.766, 6.419, 9.933], [5.649, 6.201, 12.404], [8.908, 2.703, 11.952], [5.57, 9.281, 14.681], [1.937, 0.932, 11.583], [8.986, 1.232, 9.672], [8.333, 0.08, 11.95], [4.376, 4.826, 8.17], [2.205, 3.795, 11.922], [3.361, 7.607, 12.36], [2.516, 2.26, 12.384], [0.976, 4.51, 9.49], [0.984, 4.418, 7.926], [2.666, 0.916, 10.136], [2.309, 10.053, 12.342], [9.368, 2.627, 7.42], [9.805, 9.292, 13.719], [7.318, 6.586, 5.265], [1.026, 5.926, 5.669], [5.529, 4.662, 5.81], [3.561, 9.507, 20.422], [4.114, 6.036, 22.644], [6.601, 0.79, 24.404], [4.114, 9.536, 22.646], [6.92, 2.577, 20.276], [6.644, 6.036, 22.447], [1.396, 6.032, 22.468], [7.504, 4.53, 20.421], [6.6, 4.288, 24.401], [3.802, 0.782, 24.464], [0.719, 2.954, 17.267], [9.041, 7.784, 24.467], [1.356, 4.283, 24.424], [6.601, 7.793, 24.397], [9.37, 2.529, 22.652], [4.886, 2.462, 16.122], [6.562, 9.581, 20.018], [1.499, 1.353, 18.321], [10.314, 4.74, 20.772], [1.116, 2.717, 19.81], [8.685, 2.755, 18.93], [6.643, 9.543, 22.443], [2.653, 6.033, 24.047], [2.352, 0.542, 20.104], [1.527, 6.198, 20.347], [8.382, 0.896, 18.03], [10.488, 0.781, 22.947], [6.806, 6.548, 14.255], [7.894, 9.534, 24.032], [8.118, 7.093, 15.66], [1.398, 9.534, 22.466], [5.12, 3.536, 20.615], [7.542, 9.452, 18.053], [2.652, 2.532, 24.047], [2.599, 7.836, 19.912], [10.485, 4.281, 22.95], [7.49, 7.666, 19.883], [7.894, 6.034, 24.034], [2.653, 9.533, 24.048], [9.37, 9.532, 22.65], [6.263, 1.744, 18.452], [5.295, 7.696, 14.855], [6.645, 2.532, 22.444], [3.152, 2.728, 20.52], [7.84, 0.637, 20.199], [1.087, 5.567, 18.513], [7.893, 2.53, 24.033], [3.801, 7.783, 24.463], [5.232, 4.286, 22.928], [8.664, 6.149, 20.516], [10.383, 3.928, 18.873], [1.398, 2.528, 22.465], [4.116, 2.535, 22.648], [7.635, 7.368, 17.689], [4.556, 0.946, 17.389], [5.163, 8.158, 20.873], [5.231, 7.787, 22.926], [5.233, 0.786, 22.927], [4.802, 9.779, 18.833], [1.357, 7.785, 24.424], [9.04, 4.28, 24.465], [8.145, 1.825, 16.282], [10.486, 7.784, 22.949], [10.287, 0.338, 17.978], [5.159, 0.64, 20.901], [3.475, 2.354, 18.583], [1.357, 0.785, 24.424], [9.043, 0.78, 24.466], [2.639, 0.379, 16.99], [9.371, 6.033, 22.655], [3.8, 4.285, 24.462], [10.357, 7.421, 20.81], [0.802, 8.292, 17.605], [5.241, 5.968, 19.842], [6.77, 4.734, 14.62], [6.668, 3.498, 16.907], [9.592, 4.422, 15.478], [3.284, 4.77, 16.797], [0.471, 1.043, 14.997], [5.332, 10.219, 15.896], [0.951, 7.233, 13.935], [2.803, 4.656, 20.575], [8.918, 5.95, 18.463], [5.942, 2.159, 13.573], [5.966, 6.506, 17.679]]}, "run_times": ["melt and quench of 2 cells with the learned potential PET-MAD, 64 runs (157 atoms): 2,016 to 4,639 s each on 4 vCPUs (AMD EPYC, Intel Xeon).", "r²SCAN relaxation, 127 runs (157 atoms): 111 to 1,214 s each on 16 vCPUs (AMD EPYC, Intel Xeon).", "HSE06 single point, 4 runs (157 atoms): 427 to 659 s each on 16 vCPUs (AMD EPYC)."]}